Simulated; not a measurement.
{"formula": "Cu3CoO6", "space_group": "Cmmm", "property": "magnetocrystalline anisotropy and orbital moments", "method": {"name": "r²SCAN with spin–orbit coupling, by second variation with a local stand-in for r²SCAN's exchange–correlation kernel in the spins' response", "program": "dft", "known_error": "On 20 ferromagnetic metals in our tests, given their measured structures and orders, it had the measured easy direction for 15 and the anisotropy constant within a factor of two for 10, but another order can reverse its sign."}, "notes": ["The finest k-mesh has 4,096 points, with 65 empty bands and a smearing of 0.1 eV.", "The remaining notes are on the crystal's structure and ground state.", "r²SCAN+U can choose the wrong magnetic order, or give one to a crystal that really has none."], "caution": "The crystal's structure or ground state is in some doubt; see the notes after the results.", "structure": {"cell": {"a": 6.942, "b": 9.499, "c": 2.959}, "sites": [["Cu", "2a", 0, 0, 0], ["Cu", "4f", 0.25, 0.25, 0.5], ["Co", "2b", 0.5, 0, 0], ["O", "4j", 0, 0.365, 0.5], ["O", "8p", 0.1909, 0.1279, 0]], "relaxed_in": "r²SCAN+U (U = 2.3 eV on Co)", "starting_structure": "a calculated one from the Alexandria database"}, "values": {"anisotropy_constant_MJ_per_m3": null}, "ground_state": {"method": "r²SCAN+U", "program": "dft", "energy_above_hull_meV_per_atom": 87, "magnetic_order": "ferrimagnetic"}, "notes_on_the_results": {"notes": ["None of the figures below is given as a value, since it is an oxide or a halide that comes out as a metal, which is often false and then spoils the anisotropy.", "Spin–orbit coupling is added to the collinear state by second variation. In r²SCAN the spin moments within atomic spheres are Cu1 0.05, Cu2 0.83, Co −1.90, O1 0.32, O2 0.21 μB. This calculation leaves out the U, so its moments and gap differ from the ground state's. The net spin moment gives μ₀M = 0.15 T. The magnetic atoms are taken to be those of Cu2 and Co.", "The easiest direction comes out as b. Spins along a cost 0.183 meV per magnetic atom more, and along c, the hardest, 0.239. The barrier between the first two is K = 0.90 MJ/m³, to within about 0.01 from the k-points and their smearing.", "Orbital moments within atomic spheres, in second variation, with the spins along b and then along a, and positive where parallel to the atom's spin: Cu2 0.051 and 0.051; Co 0.077 and 0.043 μB.", "In the calculated order, spins are parallel out to 2.96 Å, and opposed in all of the Co–Cu2 pairs at 3.29 Å and in none of the Cu2–Cu2 pairs at 3.47 Å. An element's sites are numbered as they come in the structure. The real crystal's pattern can be another.", "The remaining notes are on the crystal's structure and ground state.", "One compound that might be among its lowest competing phases, Cu₅Co₁₉O₃₂ (structure by analogy, space group R3m, with 56 atoms in its primitive cell), went uncalculated, so the energy above the hull may be too low.", "The crystal comes out as a metal with its U, which suits insulators: a U favours moments, and an order of charges or orbitals that would open a gap can be missed."]}, "run_times": {"this_property": ["r²SCAN single point with force-theorem magnetic anisotropy, stopped by an error, 2 runs (10 atoms, 512 k-points, spin-polarised): 44 s and 64 s (4,096-point k-mesh for the non-self-consistent bands) on 16 vCPUs (AMD EPYC).", "r²SCAN single point with force-theorem magnetic anisotropy, 2 runs (10 atoms, 512 k-points, spin-polarised): 75 s and 2.6 min (4,096-point k-mesh for the non-self-consistent bands) on 16 vCPUs (Intel Xeon).", "pymatgen, Ewald sums of magnetic dipoles: 1 s on 4 vCPUs (AMD EPYC).", "Together these used 90 vCPU-minutes."]}}